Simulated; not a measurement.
{"formula": "Ti5Co4Rh", "space_group": "P4/mmm", "property": "Bader charges", "method": {"name": "r²SCAN, with Bader's analysis of the density", "program": "our DFT code", "known_error": "In our tests on over 100 crystals, our DFT code's and VASP's mean charges of an element differed by 0.01 e in the median, and by about 0.3 e at most, in perchlorates, where our DFT code's match a calculation with all the electrons."}, "notes": ["Sites are numbered by element in the order of the structure's list, and are given only where an element's atoms differ by 0.05 e or more.", "A Bader charge is not an oxidation state: in a salt it's usually smaller, and in an alloy it also counts how the atoms share the space.", "Our own script averages the atoms' charges, and gives any maximum of the density on a bond between two like atoms of a non-metal or metalloid to those atoms.", "Electrons between the atoms, as in an electride, count as an atom's unless the density has a maximum there.", "The remaining notes are on the crystal's structure and ground state.", "r²SCAN puts the magnetic metals Cr, Fe and Co too low in energy beside many of their compounds, so one that has been made can seem unstable, most of all where that element is among its competing phases.", "r²SCAN can give a metal moments that are too large, or that the real one lacks, and can choose the wrong order."], "caution": "The crystal's structure or ground state is in some doubt; see the notes after the results.", "values": {"mean_charges_e": {"Ti": 1.34, "Co": -1.3, "Rh": -1.5}, "charges_of_unlike_sites_e": {"Ti1": 1.32, "Ti2": 1.32, "Ti3": 1.38, "Co1": -1.33, "Co2": -1.28}, "mean_basin_volumes_Å3": {"Ti": 9.8, "Co": 16.8, "Rh": 20.0}}, "structure": {"cell": {"a": 2.995, "c": 15.197}, "sites": [["Ti", "1a", 0, 0, 0], ["Ti", "2g", 0, 0, 0.1963], ["Ti", "2g", 0, 0, 0.3924], ["Co", "2h", 0.5, 0.5, 0.0976], ["Co", "2h", 0.5, 0.5, 0.2958], ["Rh", "1d", 0.5, 0.5, 0.5]], "relaxed_in": "r²SCAN", "starting_structure": "a calculated one from the Alexandria database"}, "ground_state": {"method": "r²SCAN", "program": "our DFT code", "energy_above_hull_meV_per_atom": 1, "magnetic_order": "antiferromagnetic", "kind_of_order_is_decided_in_this_method": false}, "notes_on_the_results": {"notes": ["The remaining notes are on the crystal's structure and ground state.", "The magnetic order is undecided, since the lowest states are too close to rank with confidence."]}, "run_times": {"this_property": ["Our DFT code, r²SCAN single point with Bader charges (20 atoms, 338 k-points, spin-polarised): 98 s on 16 vCPUs (AMD EPYC)."]}}